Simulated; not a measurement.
{"formula": "FeRu2O6", "space_group": "P4_2/mnm", "property": "plasma frequency and Fermi velocity", "method": {"name": "r²SCAN+U (U = 2.5 eV on Fe)", "program": "The DFT code and BoltzTraP2 26.3.1", "known_error": "In our tests on 28 metals, its plasma frequencies missed the measured ones by 13% in the median and were mostly too high, most of all in the magnets Fe and FeSn, at 1.7 and 2.6 times the measured."}, "notes": ["BoltzTraP2 interpolated the bands from 444 irreducible k-points. The sums over the Fermi surface are at 300 K, without spin–orbit coupling. The plasma frequency is Drude's, unscreened. All electrons are taken to have one mean free path λ, which isn't calculated. Correlations that make electrons heavier are left out.", "These figures depend on the U, and this method can leave a real Mott insulator metallic.", "These are the figures of the magnetic order that is given, and can change much with that order.", "The remaining notes are on the crystal's structure and ground state.", "r²SCAN+U can choose the wrong magnetic order, or give one to a crystal that really has none."], "caution": "Some of these results are doubtful; see the notes after them.", "values": {"plasma_frequency_eV": 1.13, "rms_fermi_velocity_1e5_m_per_s": 1.59, "resistivity_times_mean_free_path_1e-16_ohm_m2": 65.8, "lowest_plasma_frequency_eV": 0.78, "highest_plasma_frequency_eV": 1.61, "resistivity_times_mean_free_path_along_best_axis_1e-16_ohm_m2": 35.4, "resistivity_times_mean_free_path_along_worst_axis_1e-16_ohm_m2": 115}, "structure": {"cell": {"a": 4.544, "c": 9.163}, "sites": [["Fe", "2a", 0, 0, 0], ["Ru", "4e", 0, 0, 0.3309], ["O", "4f", 0.3111, 0.3111, 0], ["O", "8j", 0.3001, 0.3001, 0.3307]], "relaxed_in": "r²SCAN+U (U = 2.5 eV on Fe)", "starting_structure": "a guess, made by putting other elements into another crystal's structure, and relaxing or resizing it with learned potentials"}, "ground_state": {"method": "r²SCAN+U", "program": "dft", "energy_above_hull_meV_per_atom": 0, "magnetic_order": "antiferromagnetic"}, "notes_on_the_results": {"notes": ["The plasma frequency is 0.78 eV in the ab plane and 1.61 along c, with a root mean square of 1.13. On their own k-mesh, these sums have 0.20 states per eV and atom at the Fermi level.", "The resistivity times λ is 115 × 10⁻¹⁶ Ω m² in the ab plane and 35.4 along c, with a harmonic mean of 65.8.", "In this method it has few carriers, whose number rests on a slight overlap of the bands, so these figures are only rough.", "The remaining notes are on the crystal's structure and ground state.", "The crystal comes out as a metal with its U, which suits insulators: a U favours moments, and an order of charges or orbitals that would open a gap can be missed.", "The ground state leaves out spin–orbit coupling, which is strong on Ru, and can change or remove the moments, and with them the order and any gap."]}, "run_times": {"this_property": ["r²SCAN+U single point with band energies, 5 runs (18 atoms, 486 k-points, spin-polarised): from 35 s (bands at 183 k-points) to 62 s (bands at 320 k-points) on 16 vCPUs, summing to 4.3 min.", "BoltzTraP2, band interpolation and Boltzmann transport, 3 runs (18 atoms, 8 bands): from 4 s (82 irreducible k-points) to 6 s (444 irreducible k-points) on 4 vCPUs (AMD EPYC), summing to 14 s.", "Together these used 69 vCPU-minutes."]}}